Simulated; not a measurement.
{"formula": "MgFeF5", "space_group": "P2_1/c", "property": "magnetic ordering temperature, exchange couplings and magnons", "method": {"name": "r²SCAN+U (U = 2.5 eV on Fe) fit to collinear orders' energies, with a classical Monte Carlo", "program": "The DFT code and UppASD 6.0.2", "known_error": "On oxides and fluorides with a U it was mostly too low, and came within a quarter of the measured ordering temperature for 7 of 9 in our first test but only 1 of 11 in a second, where it gave 0.1 to 2 times the measured one, and it was far too high for a ferromagnetic iodide."}, "notes": ["The couplings are from the energies of collinear orders, with the relaxed crystal held. 23 runs were made, in cells of up to 56 atoms. The k-meshes have 20 to 36 points.", "The magnons are from linear spin-wave theory without anisotropy.", "The Curie–Weiss temperature is much rougher than an ordering temperature, and can have the wrong sign where couplings compete.", "A coupling's neighbours are the number of such pairs that an atom of its first site has, on average.", "With the same couplings, quantum spins S would have mean-field and Curie–Weiss temperatures (S + 1)/S times as large as these classical ones.", "With a U the couplings and magnons may still be too strong. Classical spins order too low, which can hide that in the temperature.", "The remaining notes are on the crystal's structure and ground state.", "In our tests on five chlorides and bromides, the gap in r²SCAN with a U was up to 1.5 eV too narrow. We have tested no fluoride, whose gap may be several eV too narrow.", "r²SCAN+U can choose the wrong magnetic order, or give one to a crystal that really has none."], "caution": "Some of these results are doubtful; see the notes after them.", "structure": {"cell": {"a": 5.053, "b": 9.605, "c": 7.423, "beta": 109.14}, "sites": [["Mg", "4e", 0.0217, 0.0136, 0.2222], ["Fe", "4e", 0.3953, 0.2388, 0.6238], ["F", "4e", 0.0915, 0.1138, 0.6109], ["F", "4e", 0.1425, 0.1075, 1.0093], ["F", "4e", 0.291, 0.6415, 0.3376], ["F", "4e", 0.3298, 0.1797, 0.3563], ["F", "4e", 0.3649, 0.5911, 0.7709]], "relaxed_in": "r²SCAN+U (U = 2.5 eV on Fe)", "starting_structure": "a calculated one from the Materials Project"}, "values": {"neel_temperature_K": null, "mean_field_temperature_K": 97, "curie_weiss_temperature_K": -101, "model_keeps_the_order": true, "magnon_bandwidth_meV": 10, "fastest_magnon_speed_km_per_s": 5.6, "slowest_magnon_speed_km_per_s": 0.46, "mean_spins_with_what_they_induce_μB": {"Fe": 5.0}, "chief_couplings": [{"pair": "Fe–Fe", "distance_Å": 3.72, "neighbours": 2, "spins": "opposed", "J_meV": -12.2}, {"pair": "Fe–Fe", "distance_Å": 5.05, "neighbours": 2, "spins": "parallel", "J_meV": -0.11}, {"pair": "Fe–Fe", "distance_Å": 5.14, "neighbours": 2, "spins": "parallel", "J_meV": -0.11}, {"pair": "Fe–Fe", "distance_Å": 5.18, "neighbours": 1, "spins": "opposed", "J_meV": -0.19}, {"pair": "Fe–Fe", "distance_Å": 5.2, "neighbours": 2, "spins": "opposed", "J_meV": -0.13}, {"pair": "Fe–Fe", "distance_Å": 5.56, "neighbours": 1, "spins": "opposed", "J_meV": -0.11}, {"pair": "Fe–Fe", "distance_Å": 5.96, "neighbours": 1, "spins": "opposed", "J_meV": -0.11}, {"pair": "Fe–Fe", "distance_Å": 6.3, "neighbours": 1, "spins": "opposed", "J_meV": -0.48}, {"pair": "Fe–Fe", "distance_Å": 6.89, "neighbours": 2, "spins": "parallel", "J_meV": -0.02}, {"pair": "Fe–Fe", "distance_Å": 7.32, "neighbours": 1, "spins": "opposed", "J_meV": 0.0}, {"pair": "Fe–Fe", "distance_Å": 7.43, "neighbours": 2, "spins": "parallel", "J_meV": -0.03}, {"pair": "Fe–Fe", "distance_Å": 7.43, "neighbours": 2, "spins": "parallel", "J_meV": 0.0}, {"pair": "Fe–Fe", "distance_Å": 7.49, "neighbours": 2, "spins": "parallel", "J_meV": 0.0}]}, "ground_state": {"method": "r²SCAN+U", "program": "dft", "energy_above_hull_meV_per_atom": 59, "magnetic_order": "antiferromagnetic"}, "notes_on_the_results": {"notes": ["They are fitted to E = −Σ J e·e over pairs of unit vectors, so a positive J favours parallel spins. There are 14 couplings, out to 7.5 Å, which take in those of longer bonds. Of the couplings, 1 is too small to tell from none, and taken as none. The fit has no separate term for one bond within that reach, at 7.19 Å, so its coupling is either missing or taken in by others. The fit misses the energies by 0.00 meV per spin, where those energies span 26 meV per spin.", "All of one atom's couplings add up to: Fe +25.0 meV. In such a sum each counts as positive where it favours this order. In the model, parallel spins lie 26 meV per spin above this order, with the structure held.", "In the model this order is stable against every small turn, so no spiral, canting or other order lies lower.", "In a classical Monte Carlo (UppASD) it orders at 20 K, against 97 K in mean field. Its couplings of over a twentieth of the strongest join the spins only into chains. The Monte Carlo's figure then rests on what little holds the order together, and on the shape of the sample that was simulated, so it isn't given as a value. Whether and where the real crystal orders would also depend on quantum fluctuations and on the anisotropy, which is left out."]}, "run_times": {"this_property": ["r²SCAN+U single point, 23 runs (spin-polarised): from 10 s (28 atoms, 36 k-points) to 40 s (56 atoms, 20 k-points) on 16 vCPUs, summing to 8.8 min.", "UppASD, classical Heisenberg Monte Carlo temperature scan with the model's ground state and spin waves (4 spins and 42 couplings per cell, supercells of some thousands of spins): 29 s on 16 vCPUs (AMD EPYC).", "Together these used 2.5 vCPU-hours."]}}